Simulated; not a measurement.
{"formula": "La2YbRhO6", "space_group": "P2_1/c", "property": "orbital make-up of the electronic states", "method": {"name": "r²SCAN, with Löwdin's projections of the states", "program": "our DFT code", "known_error": "In our tests on 61 crystals, our DFT code and VASP agreed within 0.05 eV on a centre and 1 point on a share nine times in ten, but another choice of orbitals often changes a share by 10 to 60% of itself, and typically moves a centre by 0.1 eV, or by 0.3 for an early metal's d and 0.7 for a metal's p."}, "notes": ["Our DFT code projects the states on free atoms' orbitals, made orthogonal by Löwdin's method, and our own script averages over energy, so counts and shares are approximate.", "A shell's centre is the mean energy of the middle 80% of its filled states, over all its element's atoms, and its marks are the means around their 10% and 90% points. Its count includes its share of the bonds, so a formally empty shell has one too.", "What a shell has below the lowest energy that is counted, as in the 2s bands of N, O and F, is left out, so its count can be short.", "Energies are from the valence-band top, and states are counted down to −12 eV. A shell may have gaps between its marks, so its centre is a mean and needn't be a level. Weight in a distant band can pull a mark far out, and the centre too.", "The shares of the highest filled and the lowest empty state are means over any states that are degenerate with them. Those within 0.3 eV can differ, since a flatter band nearby can outweigh that state.", "The rest of the states lies in shells that aren't named, such as most elements' outer s, or in no orbital, as between the atoms. Most metals' empty p shells aren't projected on, so their neighbours' counts and shares take in part of that weight.", "The d shells of La and Yb are wide enough to take in part of the neighbours' states, so their weight in the filled states can be too high.", "The f shell of La is empty in the free atom, so its count is mixed in from other states, and its weight in the filled states depends much on the projection.", "These states are calculated without spin–orbit coupling, which would split Yb 4f.", "The remaining notes are on the crystal's structure and ground state.", "r²SCAN binds trivalent Yb too weakly, by about 0.6 eV for each Yb atom beyond its usual error, and divalent YbCl₂ by 0.4, in our tests against measurement. It also puts Yb's filled 4f levels too high, which narrows the gap of a compound of divalent Yb or closes it.", "Beside the open 4f shell of trivalent Ce, Eu or Yb, the gap in r²SCAN usually opens at the 4f levels, and was 4 to 8 times too narrow in our tests on five oxides.", "r²SCAN can choose the wrong magnetic order, or give one to a crystal that really has none."], "caution": "The crystal's structure or ground state is in some doubt; see the notes after the results.", "values": {"filled_shells": {"La 5d": {"electrons_per_atom": 1.1, "centre_eV": -3.79, "lower_mark_eV": -5.2, "upper_mark_eV": -1.7}, "La 4f": {"electrons_per_atom": 0.2, "centre_eV": -2.75, "lower_mark_eV": -4.6, "upper_mark_eV": -0.6}, "Yb 5d": {"electrons_per_atom": 1.2, "centre_eV": -3.86, "lower_mark_eV": -5.3, "upper_mark_eV": -1.7}, "Yb 4f": {"electrons_per_atom": 13.1, "centre_eV": -1.64, "lower_mark_eV": -2.9, "upper_mark_eV": -0.7}, "Rh 4d": {"electrons_per_atom": 7.3, "centre_eV": -2.25, "lower_mark_eV": -5.3, "upper_mark_eV": -0.1}, "O 2p": {"electrons_per_atom": 4.8, "centre_eV": -3.42, "lower_mark_eV": -5.2, "upper_mark_eV": -1.5}}, "shares_within_0.3_eV_of_the_valence_band_top_percent": {"Rh 4d": 58, "O 2p": 30, "Yb 4f": 6, "La 5d": 2, "La 4f": 1, "Yb 5d": 1, "the rest": 2}, "shares_within_0.3_eV_of_the_conduction_band_bottom_percent": {"Yb 4f": 83, "O 2p": 9, "Rh 4d": 5, "La 5d": 1, "the rest": 1}, "shares_of_the_highest_filled_state_percent": {"Rh 4d": 58, "O 2p": 36, "La 5d": 2, "Yb 4f": 2, "La 4f": 1, "the rest": 2}, "shares_of_the_lowest_empty_state_percent": {"Yb 4f": 89, "O 2p": 7, "Rh 4d": 2, "the rest": 1}, "other_spins_edge_below_the_valence_band_top_eV": 0.02, "other_spins_edge_above_the_conduction_band_bottom_eV": 1.79, "top_and_bottom_have_opposite_spins": true}, "structure": {"cell": {"a": 5.701, "b": 5.844, "c": 9.858, "beta": 124.52}, "sites": [["La", "4e", 0.2659, 0.0517, 0.7515], ["Yb", "2a", 0, 0, 0], ["Rh", "2d", 0.5, 0, 0.5], ["O", "4e", 0.1565, 0.032, 0.2592], ["O", "4e", 0.2637, 0.6963, 0.0545], ["O", "4e", 0.3623, 0.2087, 0.053]], "relaxed_in": "r²SCAN", "starting_structure": "a calculated one from the Open Quantum Materials Database"}, "ground_state": {"method": "r²SCAN", "program": "our DFT code", "energy_above_hull_meV_per_atom": 10, "magnetic_order": "ferromagnetic", "kind_of_order_is_decided_in_this_method": false}, "notes_on_the_results": {"notes": ["The remaining notes are on the crystal's structure and ground state.", "The magnetic order is undecided, since the lowest states are too close to rank with confidence."]}, "run_times": {"this_property": ["Our DFT code, r²SCAN single point with density of states (20 atoms, 100 k-points, 700-point k-mesh for the density of states, spin-polarised): 2.8 min on 16 vCPUs (AMD EPYC)."]}}